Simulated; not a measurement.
{"formula": "CsKLi4Sb2", "space_group": "Pmm2", "property": "refractive index and optical absorption", "method": {"name": "r²SCAN+rVV10 by independent particles, moved to HSE06's gap, without excitons, local fields, phonons or spin–orbit coupling", "program": "dft", "known_error": "In our tests on 54 crystals with direct gaps over 1.2 eV, it missed the refractive index measured below the gap by 3% on average, while Abbe numbers were about a quarter too high, and absorption near the edge was often only half the measured."}, "notes": ["If p, d or f levels of Sb form a band edge, spin–orbit coupling mixes them, which can brighten a weak or forbidden transition, though not one that parity forbids, and can shrink the spread between polarisations.", "The onsets share the error of HSE06's gap. In our tests on 150 semiconductors to which it gave 1 to 4 eV, HSE06 missed the measured gap by 0.3 eV on average, and was up to about 1 eV too narrow in ionic ones.", "The remaining notes are on the crystal's structure and ground state.", "Without spin–orbit coupling, a narrow gap in r²SCAN+rVV10 of a compound of Sb, Te, Hg or Tl can be too wide as well as too narrow."], "caution": "Some of these results are doubtful; see the notes after them.", "values": {"refractive_index_at_long_wavelengths": 2.49, "electronic_permittivity": 6.22, "refractive_index_at_589_nm": 3.08, "refractive_index_at_589_nm_by_polarisation": {"along a": 2.9, "along b": 3.18, "along c": 3.16}, "birefringence_at_long_wavelengths": 0.039, "birefringence_at_589_nm": 0.281, "abbe_number": null, "onset_of_direct_absorption_at_1_per_μm_eV": 1.9, "onset_above_band_gap_eV": 0.57, "onset_of_direct_absorption_at_10_per_μm_eV": 2.38, "direct_absorption_at_589_nm_per_μm": 2.6, "efficiency_of_an_ideal_solar_cell_0.5_μm_thick_by_direct_absorption_percent": 19.8}, "structure": {"cell": {"a": 4.776, "b": 7.326, "c": 6.76}, "sites": [["Cs", "1a", 0, 0, 0], ["K", "1d", 0.5, 0.5, 0.2079], ["Li", "2g", 0, 0.1922, 0.5151], ["Li", "2h", 0.5, 0.3107, 0.6944], ["Sb", "1b", 0, 0.5, 0.7628], ["Sb", "1c", 0.5, 0, 0.4565]], "relaxed_in": "r²SCAN+rVV10", "starting_structure": "a calculated one from the Open Quantum Materials Database"}, "ground_state": {"method": "r²SCAN+rVV10", "program": "dft", "energy_above_hull_meV_per_atom": 12, "magnetic_order": "none"}, "notes_on_the_results": {"notes": ["Every transition is moved up by 0.19 eV, which makes the least direct gap 1.33 eV, as in HSE06. That is also its band gap.", "The transition across r²SCAN+rVV10's least direct gap, at Γ, is weak: its Kane energy 2|p|²/m is 0.47 eV, as a mean over polarisations (1.4 along a, 0.00 along b and 0.00 along c). The first transition at that point whose mean Kane energy is 1 eV or more lies 0.54 eV higher.", "Direct absorption that is under 1 per μm, but can still matter in a thick piece, begins at the least direct gap of 1.33 eV.", "Some polarisation reaches 1 per μm at 1.87 eV, and at 2.15 eV all of them do, a spread of 0.28 eV. By axis, it is first reached at 2.15 eV along a, 1.87 eV along b and 2.11 eV along c.", "Up to 8 eV, the mean ε₂, smoothed by 0.1 eV, has a peak of 11 at 3.6 eV.", "Light of 589 nm lies above the direct gap, so the index there is the real part of a complex one, which we haven't tested and which can change fast with the wavelength. The mean index rises by 0.3118 from 656 to 486 nm, for an Abbe number of 6.7, which doesn't count, since the crystal absorbs at or near those wavelengths.", "Sunlight (AM1.5G) offers 35.2 mA/cm² above the band gap of 1.33 eV, of which a film 500 nm thick on a mirror, with no reflection at its front, absorbs 21.0. With only the radiative loss of a perfect absorber with that gap, a film's efficiency would be 19.8%.", "Spin–orbit coupling, which is left out, narrows the least direct gap by 0.06 eV, and may move the onsets by as much."]}, "run_times": {"this_property": ["HSE06 single point with band energies (8 atoms, 64 k-points, bands at 3 k-points): 18 s on 16 vCPUs (Intel Xeon).", "r²SCAN+rVV10 single point with independent-particle optics (8 atoms, 72 k-points, 36-point k-mesh for the optics, 73 bands, k·p interpolation between the k-points): 52 s on 4 vCPUs (Intel Xeon).", "r²SCAN+rVV10 single point with independent-particle optics (8 atoms, 72 k-points, 1 k-point for the optics, 14 empty bands): 16 s on 4 vCPUs (AMD EPYC).", "Together these used 9.3 vCPU-minutes."]}}